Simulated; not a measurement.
{"formula": "Cs3Bi2Br9", "space_group": "P-3m1", "property": "spin–orbit splittings at the band edges", "method": {"name": "r²SCAN with spin–orbit coupling", "program": "dft", "known_error": "In our tests on 11 semiconductors with no atom heavier than tellurium, r²SCAN's split-off energies were typically 5% under the measured ones (in Carrier and Wei, arXiv:cond-mat/0403409), while its gaps are usually too narrow, and its spin splittings have had only one test against measurement (Sakano et al., arXiv:1205.3005)."}, "notes": ["The bands, and so the gap, were made self-consistent with spin–orbit coupling, with no atom moved.", "The crystal has an inversion, which with time reversal keeps every level twofold, so no band's spins are split.", "Coordinates of k are in the reciprocal axes of the conventional cell.", "The remaining notes are on the crystal's structure and ground state.", "Without spin–orbit coupling, the gap in r²SCAN+rVV10 of a compound of Pb, Bi or Po can be far wider than the real one, as it is in PbTe and Bi₂Te₃.", "With spin–orbit coupling a gap in r²SCAN+rVV10 is usually too narrow, so it needn't be nearer the real one than the gap without."], "values": {"r²SCAN_gap_without_the_coupling_eV": 2.78, "r²SCAN_gap_with_the_coupling_eV": 1.92, "valence_top_at": "near k = (0.1, 0.1, 0)", "conduction_bottom_at": "A", "valence_spin_splitting_meV": 0, "valence_spin_splitting_coefficient_α_eV_Å": 0, "conduction_spin_splitting_meV": 0, "conduction_spin_splitting_coefficient_α_eV_Å": 0}, "measured": ["Measured: optical gap 2.84 eV (at the exciton peak, at room temperature, by spectroscopic ellipsometry, on a single crystal).", "Measured: optical gap 2.58 eV (layered vacancy-ordered triple perovskite, powder, 300 K, diffuse reflectance)."], "structure": {"cell": {"a": 7.896, "c": 9.795}, "sites": [["Cs", "1a", 0, 0, 0], ["Cs", "2d", "1/3", "2/3", 0.3359], ["Bi", "2d", "1/3", "2/3", 0.8067], ["Br", "3e", 0.5, 0, 0], ["Br", "6i", 0.1638, 0.8362, 0.6591]], "relaxed_in": "r²SCAN+rVV10", "starting_structure": "a calculated one from the Materials Project"}, "ground_state": {"method": "r²SCAN+rVV10", "program": "dft", "energy_above_hull_meV_per_atom": 0, "magnetic_order": "none"}, "notes_on_the_results": {"notes": ["Without the coupling, neither edge is a threefold level that lies clear of the other bands, so no split-off energy is given.", "The remaining notes are on the crystal's structure and ground state.", "The crystal's relaxation began in space group C2/c with 28 atoms in the primitive cell, and ended within 0.03 Å of the higher symmetry of space group P-3m1."]}, "run_times": {"this_property": ["r²SCAN single point, 2 runs (14 atoms): 10 s (18 k-points) and 18 s (100 k-points) on 4 vCPUs (AMD EPYC).", "r²SCAN single point with band energies (14 atoms, 18 k-points, bands at 45 k-points): 8 s on 16 vCPUs (AMD EPYC).", "r²SCAN single point with band energies (14 atoms, 18 k-points, bands at 15 k-points): 17 s on 4 vCPUs (AMD EPYC).", "r²SCAN+SOC single point with band energies (14 atoms, 18 k-points, with a search for the band edges over many further k-points): 9 s on 16 vCPUs (AMD EPYC).", "Together these used 7.5 vCPU-minutes."]}}